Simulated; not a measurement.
{"formula": "Mg2Cd2TeSe3", "space_group": "C2", "property": "point defect", "of": {"defect": "N on Se's site", "site": ["Se", "2b", 0, 0.2245, 0.5]}, "method": {"name": "r²SCAN+rVV10 supercell at one k-point, searched from several starting structures in PBEsol, corrected for its size, and set against HSE06's band edges", "program": "VASP 6.6.1, with our DFT code for the band edges and the permittivity, and pydefect 0.10.1 for the correction", "known_error": "Twenty-four acceptors' levels were 0.26 eV from measured ones on average, and mostly too deep; formation energies were 0.5 eV off for Schottky and Frenkel pairs, nearly all in halides, and a like calculation of neutral oxygen vacancies was 0.8 eV off."}, "notes": ["Charges from +3 to −1 were calculated, in a supercell of 48 atoms whose images lie 11.5 Å apart. There, at one mean-value k-point, away from Γ, VASP relaxed 16 defect structures with PBEsol, and then, with r²SCAN+rVV10, the best at each charge that the defect held. A relaxation stops, often at its first step in the second functional, once it is predicted to gain under 4 meV more in the first or 8 meV in the second, and that gain is counted. One that runs out of steps may have up to 50 meV left. The size correction (after Kumagai and Oba) uses a static permittivity of 8.2 to 8.3 by axis. Of two sites it is on the one that is lowest at a charge of −1, by 0.11 eV in PBEsol. Its other charges were started only there, and on another site its levels may differ.", "Only the nearest neighbours are listed, so longer bonds may be left out.", "The remaining notes are on the crystal's structure and ground state.", "The gap in r²SCAN+rVV10 is typically 20 to 30% too narrow, by our tests.", "With spin–orbit coupling a gap in r²SCAN+rVV10 is usually too narrow, so it needn't be nearer the real one than the gap without."], "caution": "Some of these results are doubtful; see the notes after them.", "values": {"stable_charges": null, "transition_levels": null, "formation_energy_with_fermi_level_at_valence_band_top_eV": null, "formation_energy_with_fermi_level_in_mid_gap_eV": null}, "structure": {"cell": {"a": 13.672, "b": 6.128, "c": 6.129, "beta": 116.44}, "sites": [["Mg", "4c", 0.132, 0, 0.3975], ["Cd", "4c", 0.128, 0.4753, 0.8691], ["Te", "2a", 0, 0.7496, 0], ["Se", "2b", 0, 0.2245, 0.5], ["Se", "4c", 0.25, 0.2359, 0.2595]], "relaxed_in": "r²SCAN+rVV10", "starting_structure": "a calculated one from the Open Quantum Materials Database"}, "ground_state": {"method": "r²SCAN+rVV10", "program": "our DFT code", "energy_above_hull_meV_per_atom": 49, "magnetic_order": "none"}, "notes_on_the_results": {"notes": ["The band edges are HSE06's, by our DFT code, 2.4 eV apart. Aligned by the mean electrostatic potential, HSE06's valence-band top lies 0.28 eV below r²SCAN+rVV10's, and its conduction-band bottom 0.14 eV above r²SCAN+rVV10's, whose gap is 1.96 eV with the supercell's settings. These values leave out spin–orbit coupling, which narrows the ground state's gap by 0.15 eV. Unless it is said below, a deep level stays put while those edges move, so its depth changes by that edge's shift.", "The defect's levels aren't settled, since at a charge of +3 the whole cell rearranged. Started from the same rearrangement, the perfect supercell gains nothing that matters in PBEsol, so the rearrangement is the defect's own, and reaches too far for this cell.", "The study goes on without counting those runs of the defect, so none of the numbers below is settled. That leaves no calculated state at a charge of +3, though one there may be stable. It may lie far lower, so any formation energy below may be far too high, and any charge beyond those that were calculated is a guess. As the Fermi level rises through the gap, the defect's charge goes from 0 to −1. (0/−1) lies 0.48 eV above the valence-band top and 1.91 eV below the conduction-band bottom: its hole traps itself on a single N (one with 2 Cd and 2 Mg neighbours), though it is at the point of spreading. That comes from the closed shell's own orbital, counted from the band edge, which avoids the self-interaction that spreads such a carrier. This level moves with that edge, so HSE06's shift is no part of its depth. In our tests a carrier that spreads this far over its neighbours came out 0.2 to 0.3 eV too deep in a cell of the usual size.", "At a charge of −1, it has 2 Mg at 2.01 Å and 2 Cd at 2.19 Å, where Se had 2 Mg at 2.56 Å and 2 Cd at 2.65 Å. At a charge of 0 the defect has the trapped hole. 42% of its orbital is on one N, with 20% in all on two Te and 6% on one Cd, up to 4.3 Å away. The N's 2 bonds to Mg, of 2.01 Å, lengthen by between 0.06 and 0.11 Å, and its 2 bonds to Cd, of 2.19 Å, lengthen by between 0.03 and 0.07 Å.", "Formation energy, not settled: 2.33 eV with the Fermi level in mid-gap (3.04 eV at the valence-band top and 1.14 eV at the conduction-band bottom), under the conditions of growth that favour the defect most, with chemical potentials, counted from the elements at 0 K, of −1.03 eV for N and −1.45 eV for Se, in equilibrium with elemental Cd, N₂ gas at 1000 K and 1 bar and solid CdSe from the Materials Project. These energies put the crystal 49 meV per atom above its competing phases of other formulas, so it is taken as level with them, which narrows the chemical potentials' range or fixes them.", "At a charge of 0 the defect can capture an electron from the conduction-band bottom, which frees 1.91 eV. Its luminescence isn't settled, since its levels aren't, so these numbers are only for information. The atoms then move, by 3.4 amu^½ Å in mass-weighted distance, and give 0.31 eV to phonons, so the emission peaks at 1.59 eV. Of that relaxation, 0.10 eV is the correction for the cell's size, mostly for the ions' polarisation beyond it. The motion and its forces are only those within the cell. By the forces that set off that motion, the phonons' mean energy is 34 meV, and so the Huang–Rhys factor is 9.1. That makes the band 0.24 eV wide at half its height in the cold, and 0.32 eV at 300 K. The two states' parabolas cross 2.1 eV up, which is the classical barrier to capture without light. Any error in HSE06's gap passes into these energies.", "At a charge of +3 at least one starting structure didn't settle, or rearranged the whole cell, and is left out.", "These further numbers aren't settled. A state at a charge of +3 isn't counted, since the whole cell rearranged. If it is counted, then by r²SCAN+rVV10's own states, at +3, +2, +1, 0 and −1, without the trapped one, (+3/0) lies 0.03 eV above the valence-band top. A carrier in a wide orbital is counted from its band edge there, and moves with it from r²SCAN to HSE06. The energy of so spread a hole depends on the cell. At its one k-point, the perfect crystal's highest filled level lies 0.13 eV below the valence-band top."]}, "run_times": {"this_property": ["Our DFT code, r²SCAN single point, 2 runs (8 atoms): 8 s (36 k-points) and 30 s (200 k-points) on 4 vCPUs.", "Our DFT code, r²SCAN single point with band energies (8 atoms, 36 k-points, bands at 106 k-points): 9 s on 16 vCPUs (AMD EPYC).", "Our DFT code, r²SCAN single point with band energies, 2 runs (8 atoms): 8 s (75 k-points, bands at 4 k-points) and 13 s (36 k-points, bands at 5 k-points) on 4 vCPUs.", "Our DFT code, HSE06 single point (8 atoms, 48 k-points): 44 s on 16 vCPUs (AMD EPYC).", "Our DFT code, r²SCAN DFPT Γ-point phonons, permittivity and Born charges with their ground state (8 atoms, 72 k-points, 7×7×7 k-mesh for the density and further k-points of its own for the field's response): 2.6 min on 16 vCPUs (AMD EPYC).", "pydefect, finite-size charge corrections, 24 runs: 2 to 5 s each on 4 vCPUs (AMD EPYC), summing to 73 s.", "Its runs, timed or not, include those on the perfect crystal, and any on an element, but not those behind its hull of competing phases."]}}